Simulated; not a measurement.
{"formula": "HfMo", "space_group": "Imma", "property": "optical response and colour of a metal", "method": {"name": "r²SCAN", "program": "dft", "known_error": "In our tests on 21 metals, its reflectance near 633 nm missed the measured one by 4 percentage points in the median, but by 19 to 28 in copper, TiN and AuAl₂, and in an earlier test by 38 in VN."}, "notes": ["The spectrum is that of independent particles, without local fields or spin–orbit coupling. The free electrons' damping isn't calculated, but taken as 0.1 eV. The transitions between bands are smeared by 0.1 eV, and their lifetimes, which would smooth peaks and dips, are left out.", "A reflectance is a flat surface's at normal incidence, and the colour is that of its mirror reflection in daylight. They and ε are means over polarisations. The film is free-standing and has that mean ε, and the sunlight is AM1.5G. The sphere is far smaller than the wavelength, and a value for a range is a mean over photon energy. The dip is the lowest clear local minimum from 390 to 750 nm, and its place is only rough.", "The lowest plasmon is taken as the first energy at which ε₁ rises through zero with an ε₂ under 2, or under 5 if that zero is sharp. The strongest peak of energy loss can lie far higher. Over 8 eV ε₁ often grazes zero, so the plasmon can be many eV wide, and another zero could have counted. Its energy hasn't been tested against measurement."], "structure": {"cell": {"a": 3.295, "b": 4.707, "c": 9.5}, "sites": [["Hf", "4e", 0, 0.25, 0.1141], ["Mo", "4e", 0, 0.25, 0.6439]], "relaxed_in": "r²SCAN", "starting_structure": "a calculated one from the Alexandria database"}, "values": {"unscreened_plasma_energy_of_free_electrons_eV": 5.1, "least_unscreened_plasma_energy_over_polarisations_eV": 4.19, "polarisation_of_plasmon_and_onset": "along a", "lowest_plasmon_eV": 13.8, "interband_onset_eV": null, "reflectance_percent": {"450 nm": 53, "550 nm": 50, "633 nm": 49, "650 nm": 50}, "permittivity_at_633_nm": {"ε1": 6.7, "ε2": 17}, "dip_in_reflectance": {"wavelength_nm": 610, "reflectance_percent": 49}, "interband_ε2": {"0.5 eV": 90, "0.75 eV": 51, "1 eV": 30, "1.25 eV": 25, "1.5 eV": 19, "2 eV": 17, "3 eV": 24, "5 eV": 13}, "colour_CIELAB": {"L*": 76, "a*": 0, "b*": -3, "C*": 3}, "sunlight_absorbed_by_an_opaque_piece_percent": 40, "daylight_through_a_10_nm_film_percent": 21, "width_of_hyperbolic_range_eV": 0.0, "absorption_of_a_small_sphere_in_water_um2_per_um3": {"400 to 700 nm": 10, "700 to 1350 nm": 5.8}, "mean_interband_ε2_from_800_to_2500_nm": 39}, "ground_state": {"method": "r²SCAN", "program": "dft", "energy_above_hull_meV_per_atom": 47, "magnetic_order": "none"}, "notes_on_the_results": {"notes": ["The free electrons' plasma energy is 5.10 eV (6.4 along a, 4.2 along b and 4.4 along c). The plasmon is given for light polarised along a, where the crystal conducts best. That polarisation's ε₁ first rises through zero at 1.77 eV, but with an ε₂ of 17 that is too damped to count as a plasmon. The lowest zero that is sharp, or has little loss, is the plasmon at 13.80 eV.", "Up to 8 eV, the mean ε₂ of the transitions between bands has a local peak of 24 at 2.9 eV. For light polarised along a, the ε₂ of the transitions between bands is already over 1 at 0.3 eV, the lowest energy that is looked at, so no onset is given. A clear window, in which it stays under 1 just above the plasmon, is looked for only where the plasmon lies under 5 eV.", "At 633 nm, by axis, ε is 3.5 + 17i along a, −1.1 + 17i along b and 18 + 19i along c. Depending on the polarisation, it reflects 48% along a, 52% along b and 48% along c, a contrast of 4 points.", "The absorption of a small sphere of it in water has no strong, clear peak between 0.5 and 5 eV, but rises to 39 μm² per μm³ by 5 eV. The sphere's plasmon needs ε₁ near −3.5 and a small ε₂.", "From 1.44 eV to 2.00 eV, ε₁ is negative for one polarisation and positive for another, and that is the widest of several such stretches. But to count as hyperbolic it has to be larger in size than ε₂ in both, and no such range is 0.05 eV wide. Within that stretch it comes nearest at 1.64 eV, where ε is −2.5 + 18i along a, −8.8 + 24i along b and 7.8 + 13i along c."]}, "run_times": {"this_property": ["r²SCAN single point with independent-particle optics (4 atoms, 960 k-points, 480-point k-mesh for the optics, 84 bands, k·p interpolation between the k-points): 55 s on 4 vCPUs (AMD EPYC)."]}}